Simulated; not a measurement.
{"formula": "Y4BiAs3", "space_group": "P6_3/mmc", "property": "band gap", "method": {"name": "HSE06, without phonons or spin–orbit coupling, but for the values that name the coupling", "program": "dft", "known_error": "In our tests HSE06 closed several narrow gaps, of up to 0.3 eV, and an optical one of 0.75 eV. A zero can also be false where the real crystal has a lower symmetry."}, "values": {"band_gap_eV": 0.0, "band_gap_with_spin_orbit_eV": 0.0}, "structure": {"cell": {"a": 4.157, "c": 27.838}, "sites": [["Y", "4e", 0, 0, 0.1767], ["Y", "4f", "1/3", "2/3", 0.059], ["Bi", "2c", "1/3", "2/3", 0.25], ["As", "2a", 0, 0, 0], ["As", "4f", "1/3", "2/3", 0.6197]], "relaxed_in": "r²SCAN+rVV10", "starting_structure": "a calculated one from the Alexandria database"}, "ground_state": {"method": "r²SCAN+rVV10", "program": "dft", "energy_above_hull_meV_per_atom": 23, "band_gap_eV": 0.0, "band_gap_with_spin_orbit_eV": 0.0, "magnetic_order": "none"}, "notes_on_the_results": {"notes": ["When HSE06 is made self-consistent with spin–orbit coupling, there is still no gap."]}, "run_times": {"this_property": ["HSE06 single point with band energies (16 atoms, 49 k-points, bands at 3 k-points): 65 s on 16 vCPUs (AMD EPYC).", "r²SCAN+SOC single point with band energies (16 atoms, 128 k-points, with a search for the band edges over many further k-points): 27 s on 16 vCPUs (AMD EPYC).", "HSE06+SOC single point with band energies (16 atoms, 49 k-points, bands at 2 k-points): 8.3 min on 16 vCPUs (AMD EPYC).", "r²SCAN single point, 2 runs (16 atoms): 10 s (36 k-points) and 36 s (288 k-points) on 4 vCPUs (AMD EPYC).", "r²SCAN single point with band energies (16 atoms, 200 k-points, bands at 78 k-points): 19 s on 16 vCPUs (AMD EPYC).", "Together these used 2.8 vCPU-hours."]}}